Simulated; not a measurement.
{"formula": "MgCdTeSe", "space_group": "R3m", "property": "point defect", "of": {"defect": "N on Se's site"}, "method": {"name": "r²SCAN+rVV10 supercell at one k-point, searched from several starting structures in PBEsol, corrected for its size, and set against HSE06's band edges", "program": "VASP 6.6.1, with our DFT code for the band edges and the permittivity, and pydefect 0.10.1 for the correction", "known_error": "Twenty-four acceptors' levels were 0.26 eV from measured ones on average, and mostly too deep; formation energies were 0.5 eV off for Schottky and Frenkel pairs, nearly all in halides, and a like calculation of neutral oxygen vacancies was 0.8 eV off."}, "notes": ["Charges from +1 to −1 were calculated, in a supercell of 48 atoms whose images lie 11.7 Å apart. There, at one mean-value k-point, away from Γ, VASP relaxed ten defect structures with PBEsol, and then, with r²SCAN+rVV10, the best at each charge that the defect held. A relaxation stops, often at its first step in the second functional, once it is predicted to gain under 4 meV more in the first or 8 meV in the second, and that gain is counted. One that runs out of steps may have up to 50 meV left. The size correction (after Kumagai and Oba) uses a static permittivity of 8.5.", "Only the nearest neighbours are listed, so longer bonds may be left out.", "The remaining notes are on the crystal's structure and ground state.", "The gap in r²SCAN+rVV10 is typically 20 to 30% too narrow, by our tests.", "With spin–orbit coupling a gap in r²SCAN+rVV10 is usually too narrow, so it needn't be nearer the real one than the gap without."], "caution": "Some of these results are doubtful; see the notes after them.", "values": {"host_band_gap_eV": 1.83, "stable_charges": [0, -1], "transition_levels": [{"charges": "0/-1", "above_valence_band_eV": 0.11, "below_conduction_band_eV": 1.72, "kind": "shallow acceptor"}], "formation_energy_with_fermi_level_at_valence_band_top_eV": {"0": 2.38, "-1": 2.49}, "formation_energy_with_fermi_level_in_mid_gap_eV": 1.57, "growth_for_these_energies": {"favours_the_defect": "most", "chemical_potentials_from_elements_at_0_K_eV": {"N": -1.03, "Se": -1.92}, "in_equilibrium_with": ["the phases into which the crystal would decompose, in its place", "elemental Cd", "N₂ gas at 1000 K and 1 bar", "solid CdTe from the Materials Project", "solid MgSe from the Materials Project", "solid MgTe from the Materials Project"]}}, "structure": {"cell": {"a": 4.409, "c": 21.656}, "sites": [["Mg", "3a", 0, 0, 0], ["Cd", "3a", 0, 0, 0.4864], ["Te", "3a", 0, 0, 0.8709], ["Se", "3a", 0, 0, 0.364]], "relaxed_in": "r²SCAN+rVV10", "starting_structure": "a calculated one from the Alexandria database"}, "ground_state": {"method": "r²SCAN+rVV10", "program": "our DFT code", "energy_above_hull_meV_per_atom": 72, "magnetic_order": "none"}, "notes_on_the_results": {"notes": ["Aligned by the mean electrostatic potential, HSE06's valence-band top lies 0.24 eV below r²SCAN+rVV10's, and its conduction-band bottom 0.10 eV above r²SCAN+rVV10's, whose gap is 1.48 eV with the supercell's settings. These values leave out spin–orbit coupling, which narrows the ground state's gap by 0.26 eV. Unless it is said below, a deep level stays put while those edges move, so its depth changes by that edge's shift.", "The level (0/−1) is shallow: no deeper state of its hole was found by a search that began in PBEsol, and a hydrogen-like model with a calculated band mass of 0.59 free-electron masses binds it by roughly 0.11 eV.", "At a charge of −1, it has 3 Mg at 2.05 Å and 1 Cd at 2.20 Å, where Se had 3 Mg at 2.63 Å and 1 Cd at 2.65 Å.", "These energies put the crystal 72 meV per atom above its competing phases of other formulas, so it is taken as level with them, which narrows the chemical potentials' range or fixes them.", "With the Fermi level at the valence-band top, the formation energy is 3.67 eV at a charge of +1. By these runs that charge is never stable, and in a larger cell the defect may not keep it.", "N₂ is taken as no richer than at 1000 K and 1 bar, and all else is at 0 K. No growth is in equilibrium with so unstable a crystal. Its own atoms' chemical potentials are on average 0.07 eV higher than those that are used, and one element's may be many times that, which would shift the formation energies, but not the levels."]}, "run_times": {"this_property": ["Our DFT code, r²SCAN single point, 2 runs (4 atoms): 7 s (108 k-points) and 10 s (338 k-points) on 4 vCPUs (AMD EPYC).", "Our DFT code, r²SCAN single point with band energies, 2 runs (4 atoms, 108 k-points): 6 s (bands at 3 k-points) and 11 s (bands at 68 k-points) on 4 vCPUs (AMD EPYC).", "Our DFT code, HSE06 single point (4 atoms, 108 k-points): 18 s on 16 vCPUs (AMD EPYC).", "Our DFT code, r²SCAN single point with band energies (4 atoms, 196 k-points, bands at 4 k-points): 11 s on 4 vCPUs (Intel Xeon Platinum 8124M).", "Our DFT code, r²SCAN DFPT Γ-point phonons, permittivity and Born charges with their ground state (4 atoms, 108 k-points, 256-point k-mesh for the density and further k-points of its own for the field's response): 78 s on 4 vCPUs (Intel Xeon 6975P-C).", "pydefect, finite-size charge corrections, 9 runs: 2 s each on 4 vCPUs, summing to 18 s.", "Its runs, timed or not, include those on the perfect crystal, and any on an element, but not those behind its hull of competing phases."]}}